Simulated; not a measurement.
{"formula": "CaF2", "space_group": "P6_3/mmc", "property": "lattice thermal conductivity", "of": {"temperature_K": 300}, "method": {"name": "harmonic phonons by finite displacements in r²SCAN", "program": "Our DFT code for the forces and phonopy 4.13 for the interpolation, with our own scripts for the force constants and sums", "known_error": "In our tests of r²SCAN, 11 of 136 crystals with a measured structure had an imaginary mode, and in 7 crystals whose lowest mode was at 20i to 73i cm⁻¹, VASP's lay within 9 cm⁻¹ of it."}, "notes": ["The remaining notes are on the crystal's structure and ground state.", "The gap of a halide in r²SCAN is typically 25 to 35% too narrow, by our tests."], "caution": "Some of these results are doubtful; see the notes after them.", "values": {"conductivity_W_per_m_K": null}, "structure": {"cell": {"a": 3.861, "c": 5.579}, "sites": [["Ca", "2c", "1/3", "2/3", 0.25], ["F", "2a", 0, 0, 0], ["F", "2d", "1/3", "2/3", 0.75]], "relaxed_in": "r²SCAN", "starting_structure": "a calculated one from the Materials Cloud three-dimensional crystals database, as copied in the data set Massive Atomic Diversity"}, "ground_state": {"method": "r²SCAN", "program": "our DFT code", "energy_above_hull_meV_per_atom": 191, "magnetic_order": "none"}, "notes_on_the_results": {"notes": ["No conductivity was calculated, since the Boltzmann equation needs every phonon to be real.", "There are imaginary modes at 10 of the 12 wavevectors that were calculated. The lowest calculated mode is 194i cm⁻¹ at M. It has 100% of its kinetic energy on F. F moves furthest. So the crystal would distort at 0 K, unless zero-point motion prevents it. Heat can make such a structure stable, which harmonic phonons can't show.", "The remaining notes are on the crystal's structure and ground state.", "The crystal lies 191 meV per atom above another structure of this formula, a measured one (COD 2300449) in space group Fm-3m."]}, "run_times": {"this_property": ["Our DFT code, r²SCAN single point, 16 runs: from 5 s (6 atoms, 192 k-points) to 15 s (12 atoms, 96 k-points) on 4 vCPUs (AMD EPYC), summing to 3.1 min.", "Our DFT code, r²SCAN single point, 28 runs (24 atoms, 48 k-points): 8 to 15 s each on 16 vCPUs (AMD EPYC), summing to 5.2 min.", "Our DFT code, r²SCAN DFPT permittivity and Born charges with their ground state (6 atoms, 144 k-points, further k-points of its own for the field's response): 9 s on 4 vCPUs (AMD EPYC).", "phonopy, phonon spectrum and thermal properties from given force constants (6 atoms): 2 s on 4 vCPUs (AMD EPYC).", "phonopy, phonon density of states from given force constants (6 atoms): 2 s on 4 vCPUs (Intel Xeon).", "Together these used 96 vCPU-minutes."]}}